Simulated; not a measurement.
{"formula": "Sc2FeSi2", "space_group": "C2/m", "property": "surface energy and work function", "of": {"face": "(0 0 1)", "termination": "Sc, with Si at 0.13 Å beneath it as cut"}, "method": {"name": "r²SCAN on a slab", "program": "dft", "known_error": "In our r²SCAN tests on four faces of Fe and Ni, work functions were 0.25 to 1.0 eV too low, and Fe's mean surface energy matched measurement; other magnets' are untested."}, "notes": ["Those differ slightly, which adds to the error of any difference between the runs, and can by itself fail a check.", "The slab was started in the crystal's magnetic order, and no other was tried at the face.", "The surface stress is rough: in our test on one face of a metal, it went from 0.8 to 1.9 N/m with the mesh and the thickness.", "The moments are sizes, for each element's outermost atoms, however deep those lie. Each is within a sphere whose radius is about 0.4 of its atom's shortest bond, so a change in that bond at the face changes the value by that alone.", "The cut breaks 25.3 Sc–Sc (3.25 to 3.63 Å), 20.3 Sc–Si (2.85 Å) and 5.1 Si–Si (2.42 Å) bonds per nm², for the two new faces together.", "The slab is bare and stoichiometric. A learned potential (PET-OMat) chose its cut and starting positions, from which r²SCAN relaxed it. A reconstruction may have been missed, and no other thickness was tried.", "The remaining notes are on the crystal's structure and ground state.", "r²SCAN can give a metal moments that are too large, or that the real one lacks, and can choose the wrong order."], "caution": "The crystal's structure or ground state is in some doubt; see the notes after the results.", "structure": {"cell": {"a": 9.896, "b": 3.986, "c": 9.471, "beta": 118.22}, "sites": [["Sc", "4i", 0.0028, 0, 0.3282], ["Sc", "4i", 0.1859, 0, 0.1066], ["Fe", "4i", 0.2741, 0, 0.633], ["Si", "4i", 0.3556, 0, 0.4347], ["Si", "4i", 0.4893, 0, 0.1219]], "relaxed_in": "r²SCAN", "starting_structure": "a calculated one from the Materials Project", "slab": {"atoms": 40, "thickness_A": 16.7, "surface_cell": {"a": 5.33, "b": 7.76, "gamma": 72.3}}}, "values": {"surface_energy_J_per_m2": 1.51, "work_function_eV": 3.48, "tensile_surface_stress_averaged_over_directions_N_per_m": 1.1, "outer_atoms_move_out_from_slab_middle_A": {"Sc": -0.05}, "moment_within_spheres_of_topmost_atoms_μB": {"Fe": 2.1}, "their_moment_within_spheres_in_the_crystal_μB": {"Fe": 1.9}}, "ground_state": {"method": "r²SCAN", "program": "dft", "energy_above_hull_meV_per_atom": 0, "magnetic_order": "antiferromagnetic"}, "notes_on_the_results": {"notes": ["The remaining notes are on the crystal's structure and ground state.", "In its magnetic order, a distortion shifts atoms by up to 0.03 Å, which is averaged out in the structure that is given."]}, "run_times": {"this_property": ["The learned potential PET-OMat, first guess at the structure, which DFT may not use (20 atoms): 17 s on 4 vCPUs (AMD EPYC).", "The learned potential PET-OMat, screening and relaxations of candidate slabs, 5 runs: from 7 s (at most 96 atoms) to 3.8 min (at most 96 atoms, 11 faces) on 16 vCPUs, summing to 6.7 min.", "r²SCAN relaxation in a fixed cell, 3 runs (spin-polarised, cell with vacuum): from 1.8 min (40 atoms, 35 k-points, 5 steps) to 7.2 min (120 atoms, 12 k-points, 6 steps) on 16 vCPUs (AMD EPYC), summing to 11 min.", "r²SCAN single point, 4 runs (spin-polarised): from 70 s (40 atoms, 77 k-points, cell with vacuum) to 4.6 min (60 atoms, 49 k-points, cell with vacuum) on 16 vCPUs (AMD EPYC), summing to 9.6 min.", "r²SCAN single point (120 atoms, 24 k-points, spin-polarised, cell with vacuum): 13 min on 32 vCPUs (Intel Xeon).", "r²SCAN single point (20 atoms, 792 k-points, spin-polarised): 11 min on 16 vCPUs (AMD EPYC).", "Together these used 17 vCPU-hours.", "These runs were for 3 cuts of its faces together."]}}